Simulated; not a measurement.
{"formula": "Mo4Ru", "space_group": "C2/m", "property": "magnetic moments under pressure", "method": {"name": "r²SCAN, from cells of slightly less and more volume with the shape and atoms relaxed, at 0 K", "program": "dft", "known_error": "In our tests of r²SCAN on three strongly magnetic metals, the net moment's fall with pressure was within 12% of the measured one in two of them, but three times too small in YFe₂, and in 29 crystals whose d ln m/d ln V was 1 or more, another meta-GGA found no magnetic order in half, and typically differed by a factor of two in the rest."}, "caution": "The crystal's structure or ground state is in some doubt; see the notes after the results.", "structure": {"cell": {"a": 4.481, "b": 3.106, "c": 11.054, "beta": 97.23}, "sites": [["Mo", "4i", 0.2208, 0, 0.3981], ["Mo", "4i", 0.3375, 0, 0.8044], ["Ru", "2a", 0, 0, 0]], "relaxed_in": "r²SCAN", "starting_structure": "a calculated one from the Alexandria database"}, "values": {"log_moment_slope_with_log_volume": null, "hydrostatic_bulk_modulus_GPa": 273}, "ground_state": {"method": "r²SCAN", "program": "dft", "energy_above_hull_meV_per_atom": 99, "magnetic_order": "antiferromagnetic"}, "notes_on_the_results": {"notes": ["With 2% less and more volume (steps of 0.02 in ln V), and the shape and atoms relaxed, in the same magnetic order, the pressure changes by +5.66 and −5.27 GPa, which is a bulk modulus of 273 GPa. Each 1% of volume changes a by 0.29%, b by 0.38% and c by 0.32%, and the angles too.", "The moments are lost when squeezed, so no slope is given. From the squeezed cell to the stretched one, the integral of the spin density's size is 0.000, 0.054 and 0.067 μB per atom.", "The remaining notes are on the crystal's structure and ground state.", "The crystal's relaxation began in space group Fmmm with 5 atoms in the primitive cell, and didn't keep that symmetry.", "DFT often gives a metal weak moments that the real one lacks, so this one's may not be real.", "Against the structure on which the magnetic orders were first compared, the lowest one's relaxation strains the crystal by up to 4.0% and shifts atoms by up to 0.29 Å."]}, "run_times": {"this_property": ["r²SCAN relaxation in a fixed cell, 13 runs (10 atoms, 624 k-points, spin-polarised): from 32 s (3 steps) to 3.6 min (4 steps) on 16 vCPUs, summing to 24 min."]}}